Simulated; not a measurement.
{"title": "On bare monoclinic ZrO₂(-111), one Zr atom takes 3 Me₂amd", "sort": "removal by an acid", "process": "A model of a step in thermal atomic layer etching. Materials and reagents are varied systematically, so this pair needn't be a known or workable etch.", "surface": "bare monoclinic ZrO₂(-111). The reacting atom is one of the top Zr atoms, chosen for its low coordination. It starts with 6 O as neighbours.", "notation": "Each energy is that of its equation's right side less the left, so it's negative where energy is released. What isn't in square brackets is a gas. Me₂amd is N,N'-dimethylacetamidinate.", "series": [{"series": "On oxides, a metal atom takes 3 Me₂amd", "what_changes": "the surface", "here": "bare monoclinic ZrO₂(-111)"}, {"series": "On bare monoclinic ZrO₂(-111), one Zr atom takes 3 of an anionic ligand", "what_changes": "the ligand", "here": "Me₂amd"}, {"series": "On bare monoclinic ZrO₂(-111), one Zr atom takes one Me₂amd after another", "what_changes": "their number", "here": 3}], "method": {"slab": "The slab was cut from the bulk crystal, with 3 trilayers, of which the lowest is held. Its back is bare and relaxed. For this record DFT relaxed all but the 36 held atoms of the slab's 108 (Zr₃₆O₇₂), in a periodic cell of 11.97 by 12.18 Å at 114° (1.33 nm²) that is 27.5 Å high.", "dft": "Plane-wave PAW DFT in our DFT code, with a cutoff of 570 eV (around which the plane waves fade out), the Γ point alone, Gaussian smearing of 0.02 eV and a dipole correction. Each gas is one molecule in a box, at the same cutoff. Structures were converged on r²SCAN+rVV10's own forces, to 0.03 eV/Å unless a doubt says otherwise, by our optimiser, in which a learned potential only chooses the next point. Each energy is then a single point with a search for lower electronic states, magnetic ones included. The values in HSE06-D3(BJ), rev-vdW-DF2, RPBE and ωB97M-V are such single points on r²SCAN+rVV10's structures, and not those methods' own minima or saddles. RPBE has no dispersion term, so can put a state that dispersion binds, as it does a large adsorbed molecule, far too high.", "search": "Each changed surface was searched with the potential PET-MAD-S 1.6, learned from r²SCAN without spin, with D3(BJ) added, in 432 to 528 relaxations from random starts, short hot dynamics, ligands placed anew, hops of anions and hops of protons. Only forms in which every ligand is whole and bonded to the reacting atom, and no other metal atom has moved by over 1.6 Å, were counted. Those counts include a deeper search, from new starts and with more moves of anions, for the surface with 2 Me₂amd on its Zr atom and 2 H on its O atoms and the surface with 3 Me₂amd on its Zr atom and 3 H on its O atoms. More starts were then made from these states' forms and their relatives' (with other ligands, or more or fewer, on this slab or a like one), and most were first relaxed and ranked with a second learned potential. Such a start led DFT to the given form of [the surface with 2 Me₂amd on its Zr atom and 2 H on its O atoms]. This record's counts and times leave out that ranking, and the starts that weren't kept. Molecules' shapes and spins were searched with the learned potential OrbMol-v2. DFT relaxed the lowest one or few of each, and its own lowest is given. A lower form may exist."}, "known_errors": ["This sort missed our check against whether acetylacetone etches oxide powders continuously, a little or not at all, which tests only an order. Over 9 cases, the energy of an atom's whole removal from one flat face in r²SCAN+rVV10 put 7 of 20 like pairs (35%) in the measured order, where the mark was 75% and chance gives 50%. So these energies alone don't tell which oxides an acid etches. No other acid was tested. Split afterwards, 4 of 6 pairs of one valence were right, but only 3 of the other 14. The likely reason is that these energies lack the entropy of the gas that is used up, and so favour a metal that takes more ligands.", "A search with twice the effort and another seed led DFT to a form of one of the changed surfaces over 0.1 eV lower in 11 of 46 repeated cases (by up to 1.33 eV). Those repeats were made without any deeper search. On halides, slabs with 1.5 to 2.1 times the atoms changed 12 cases' energies by 0.076 eV on average (2.1% of their mean size), and by at most 0.22. VASP, on the same structures and where it found the same total moments, changed 26 cases' energies by 0.035 eV on average (1.3% of their mean size), and by at most 0.18. A finer k-mesh changed 24 cases' energies by 0.007 eV on average (0.2% of their mean size), and by at most 0.08.", "With two or more ligands on the atom, one search alone can miss a far lower form. ", "Molecules and crystals passed our check of the changes between like cases, against measured or tabulated enthalpies, which include the vibrations that these energies lack. r²SCAN+rVV10's mean errors, with their shares of the enthalpies' mean size, were 0.17 eV (5%) for 19 sublimations of halides, 0.10 eV (9%) for 13 gaseous dimers and adducts, 0.31 eV (33%) for 9 gas reactions that each exchange two to four F for Cl (half of it from InF₃ alone) and 0.33 eV (35%) for 4 reactions that form gaseous acetylacetonates. In the first two groups its values mostly lie above the enthalpies. On r²SCAN+rVV10's structures the four shares were 4, 8, 50 and 52% in HSE06-D3(BJ); 11, 10, 39 and 46% in rev-vdW-DF2; 43, 42, 41 and 53% in RPBE; 4, 5, 35 and 24% in ωB97M-V.", "Energies are electronic ones, extrapolated to no smearing, with no zero-point, thermal or entropy terms and no spin–orbit coupling. They hold for this slab and coverage, and the slab's size wasn't varied for this case.", "These are differences between minima. No barrier was calculated, nor any decomposition of the ligands, and each gas is the one written molecule, though some would condense or form larger ones."], "doubts": ["Some of these results are doubtful; see the notes after them."], "values": [{"quantity": "energy to take up the last ligand from its acid", "definition": "[the surface with 2 Me₂amd on its Zr atom and 2 H on its O atoms] + H(Me₂amd) → [the surface with 3 Me₂amd on its Zr atom and 3 H on its O atoms]", "eV": {"r²SCAN+rVV10": -0.12, "HSE06-D3(BJ)": 0.01, "rev-vdW-DF2": -0.08, "RPBE": 0.84, "ωB97M-V": -0.05}, "agreement": "The 4 methods with dispersion lie on both sides of zero, and span 0.13 eV, or 108% of r²SCAN+rVV10's value. RPBE, without dispersion, has the opposite sign to r²SCAN+rVV10."}], "notes": ["In the search for the surface with 2 Me₂amd on its Zr atom and 2 H on its O atoms, the learned potential met a form 0.72 eV below the given one, in which a ligand was no longer bonded to the reacting atom, and which DFT didn't calculate. That form was passed over, so the state may be metastable.", "With 2 Me₂amd, 1 of the surface's own O has changed site. That state's energy includes this, on which the methods can differ much.", "In the search for the surface with 3 Me₂amd on its Zr atom and 3 H on its O atoms, the learned potential met a form 1.06 eV below its own lowest, in which a ligand was no longer bonded to the reacting atom, and which DFT didn't calculate. That form was passed over, so the state may be metastable.", "With 3 Me₂amd, the Zr atom has moved 2.8 Å from its site, and is already partly removed."], "states": {"about": "All of these are r²SCAN+rVV10's, unless a key names another method. An atom's number is its place in the cell, and a bonded neighbour is any atom within about 1.3 times the sum of the covalent radii. A slab's gap and edges are those of the whole thin slab at its k-points, surface states and underside included, so they aren't the material's own. The dipole is the whole cell's, and is positive where its positive end is on top. Numbers differ from state to state. Positions are those of the reacting atom, its ligands and their bonded neighbours, or of the atoms around a vacancy, with the vacuum along +z.", "each": [{"state": "the starting surface", "formula": "Zr₃₆O₇₂", "bonded_neighbours_Å": {"Zr99": "O106 1.98, O75 2.00, O96 2.13, O78 2.26, O105 2.27, O102 2.28"}, "bonds_that_tie_it_to_the_surface_Å": {"Zr99": [1.98, 2.0, 2.13, 2.26, 2.27, 2.28]}, "bader_charges_e": {"Zr99": 2.65}, "gap_eV": {"r²SCAN+rVV10": 4.17, "HSE06-D3(BJ)": 5.26}, "band_edges_from_the_vacuum_eV": {"r²SCAN+rVV10": {"highest_filled": -6.88, "lowest_empty": -2.71}, "HSE06-D3(BJ)": {"highest_filled": -7.57, "lowest_empty": -2.31}}, "dipole_e_Å": 0.0}, {"state": "the surface with 2 Me₂amd on its Zr atom and 2 H on its O atoms", "formula": "Zr₃₆C₈H₂₀N₄O₇₂", "other_starts_relaxed_by_dft_lie_higher_by_eV": [0.51, 0.67, 1.02, 1.46, 1.49, 1.5, 1.72], "bonded_neighbours_Å": {"Zr99": "O96 2.04, O75 2.12, O78 2.12, O102 2.23, O105 2.26, N115 2.28, N126 2.51", "H109": "O108 0.99", "H110": "O106 0.96"}, "bonds_that_tie_it_to_the_surface_Å": {"Zr99": [2.04, 2.12, 2.12, 2.23, 2.26]}, "ligands'_bonds_to_metal_atoms_Å": ["Me₂amd: N111–Zr89 2.28, N115–Zr99 2.28", "Me₂amd: N126–Zr82 2.52, N126–Zr99 2.51, N130–Zr88 2.30"], "rise_from_its_starting_place_Å": 0.05, "bader_charges_e": {"Zr99": 2.66, "N111": -1.3, "N115": -1.29, "N126": -1.27, "N130": -1.31, "sum over the ligands": -1.29}, "gap_eV": {"r²SCAN+rVV10": 3.18, "HSE06-D3(BJ)": 4.1}, "dipole_e_Å": 0.92}, {"state": "the surface with 3 Me₂amd on its Zr atom and 3 H on its O atoms", "formula": "Zr₃₆C₁₂H₃₀N₆O₇₂", "other_starts_relaxed_by_dft_lie_higher_by_eV": [0.32, 0.32, 0.4, 0.4], "bonded_neighbours_Å": {"Zr99": "O106 1.94, O102 2.09, O85 2.45, N112 2.26, N142 2.28, N131 2.36, N116 2.39, C114 2.76", "H109": "O96 0.98", "H110": "O75 0.97", "H111": "O108 0.97"}, "bonds_that_tie_it_to_the_surface_Å": {"Zr99": [1.94, 2.09, 2.45]}, "ligands'_bonds_to_metal_atoms_Å": ["Me₂amd: N112–Zr99 2.26, N116–Zr99 2.39", "Me₂amd: N127–Zr90 2.36, N131–Zr92 2.44, N131–Zr99 2.36", "Me₂amd: N142–Zr99 2.28, N146–Zr89 2.27"], "rise_from_its_starting_place_Å": 1.87, "bader_charges_e": {"Zr99": 2.57, "N112": -1.32, "N116": -1.32, "N127": -1.27, "N131": -1.3, "N142": -1.28, "N146": -1.26, "sum over the ligands": -1.92}, "gap_eV": {"r²SCAN+rVV10": 3.1, "HSE06-D3(BJ)": 4.03}, "band_edges_from_the_vacuum_eV": {"r²SCAN+rVV10": {"highest_filled": -4.33, "lowest_empty": -1.23}, "HSE06-D3(BJ)": {"highest_filled": -4.85, "lowest_empty": -0.82}}, "dipole_e_Å": 1.12}, {"state": "H(Me₂amd)", "formula": "C₄H₁₀N₂", "other_starts_relaxed_by_dft_lie_higher_by_eV": [0.05], "bonded_neighbours_Å": {"H1": "N2 1.00"}, "bader_charges_e": {"H1": 0.39, "N6": -1.24}}]}, "notes_on_the_results": {"doubts": ["In the surface with 3 Me₂amd on its Zr atom and 3 H on its O atoms the ligands come within 2.1 Å of their periodic images, so its energy is that of a crowded layer."]}, "run_times": ["r²SCAN+rVV10 relaxation in our DFT code, with the learned potential PET-MAD choosing the steps, 14 runs (108 to 156 atoms): 32 to 197 s each on 16 vCPUs (AMD EPYC, AMD EPYC 9755, Intel Xeon).", "r²SCAN+rVV10 single point in our DFT code, with a search for lower electronic states, 14 runs (108 to 156 atoms): 66 to 358 s each on 16 vCPUs (AMD EPYC, AMD EPYC 9755, Intel Xeon).", "search for low forms with the learned potential PET-MAD and D3(BJ), 6 runs (111 to 156 atoms): 1,629 to 5,870 s each on 16 vCPUs (AMD EPYC, Intel Xeon).", "search for low forms with the learned potential PET-MAD and D3(BJ), 2 runs (108 to 111 atoms): 1,792 to 2,085 s each on 32 vCPUs (AMD EPYC, Intel Xeon).", "rev-vdW-DF2 single point in our DFT code, with a search for lower electronic states, 3 runs (108 to 156 atoms): 32 to 119 s each on 16 vCPUs (AMD EPYC, AMD EPYC 9755, Intel Xeon).", "RPBE single point in our DFT code, with a search for lower electronic states, 3 runs (108 to 156 atoms): 24 to 125 s each on 16 vCPUs (AMD EPYC, AMD EPYC 9755, Intel Xeon).", "HSE06-D3(BJ) single point in our DFT code, with a search for lower electronic states (108 atoms): 20 s on one H200.", "ωB97M-V single point in our DFT code, with a search for lower electronic states (108 atoms): 36 s on one H200.", "HSE06-D3(BJ) single point in our DFT code, with a search for lower electronic states (140 atoms): 20 s on one H100.", "ωB97M-V single point in our DFT code, with a search for lower electronic states (140 atoms): 44 s on one H100.", "HSE06-D3(BJ) single point in our DFT code, with a search for lower electronic states (156 atoms): 689 s on 16 vCPUs (AMD EPYC).", "ωB97M-V single point in our DFT code, with a search for lower electronic states (156 atoms): 1,454 s on 16 vCPUs (AMD EPYC 9R45).", "search for a molecule's low forms with the learned potential OrbMol-v2 (16 atoms): 80 s on 8 vCPUs (AMD EPYC).", "r²SCAN+rVV10 relaxation of a molecule in our DFT code, with the learned potential OrbMol-v2 choosing the steps, 2 runs (16 atoms): 28 to 30 s each on 16 vCPUs (AMD EPYC).", "r²SCAN+rVV10 single point of a molecule in our DFT code, with a search for lower electronic states, 2 runs (16 atoms): 45 to 47 s each on 8 vCPUs (AMD EPYC).", "rev-vdW-DF2 single point of a molecule in our DFT code, with a search for lower electronic states (16 atoms): 47 s on 8 vCPUs (AMD EPYC).", "RPBE single point of a molecule in our DFT code, with a search for lower electronic states (16 atoms): 29 s on 8 vCPUs (AMD EPYC).", "HSE06-D3(BJ) single point of a molecule in our DFT code, with a search for lower electronic states (16 atoms): 27 s on 16 vCPUs (AMD EPYC).", "ωB97M-V single point of a molecule in our DFT code, with a search for lower electronic states (16 atoms): 129 s on 16 vCPUs (AMD EPYC)."]}